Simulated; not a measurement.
{"formula": "Sn2TeSe6", "space_group": "C2/m", "property": "point defect", "of": {"defect": "Fe on Sn's site"}, "method": {"name": "DD-RSH-CAM supercell at one k-point, with the atoms held where r²SCAN+rVV10 left them after a search in PBEsol, and corrected for its size", "program": "VASP 6.6.1, with our DFT code for the band gap and the permittivities, and pydefect 0.10.1 for the correction", "known_error": "Only four levels of V to Ni in semiconductors were checked, which were 0.5 eV from measured ones on average and up to 1.2."}, "notes": ["Charges from +2 to −4 were calculated, in a supercell of 54 atoms whose images lie 11.6 Å apart. There, at one mean-value k-point, away from Γ, VASP relaxed 34 defect structures with PBEsol, and then, with r²SCAN+rVV10, the best at each charge that the defect held. A relaxation stops, often at its first step in the second functional, once it is predicted to gain under 4 meV more in the first or 8 meV in the second, and that gain is counted. One that runs out of steps may have up to 50 meV left. The size correction (after Kumagai and Oba) uses a static permittivity of 9 to 66 by axis.", "Where Fe has a partly filled d or f shell, its levels are less sure, since its structures and spins come from semilocal functionals, and a hybrid too can misplace such a shell.", "Only the nearest neighbours are listed, so longer bonds may be left out."], "caution": "Some of these results are doubtful; see the notes after them.", "structure": {"cell": {"a": 16.674, "b": 3.864, "c": 7.734, "beta": 103.06}, "sites": [["Sn", "4i", 0.3327, 0, 0.6649], ["Te", "2a", 0, 0, 0], ["Se", "4i", 0.1725, 0, 0.0898], ["Se", "4i", 0.166, 0, 0.5824], ["Se", "4i", 0.5002, 0, 0.7376]], "relaxed_in": "r²SCAN+rVV10", "starting_structure": "a calculated one from the Alexandria database"}, "values": {"host_band_gap_eV": 0.63}, "ground_state": {"method": "r²SCAN+rVV10", "program": "our DFT code", "energy_above_hull_meV_per_atom": 8, "magnetic_order": "none"}, "notes_on_the_results": {"notes": ["VASP then ran DD-RSH-CAM on six of the defect's structures and on the perfect cell, with the atoms held. Those are the states that were stable in r²SCAN or might become so, with any other spin that lay lowest in PBEsol but that neither of the two could hold, and the hybrid hasn't tested any other charge. The valence-band top is the perfect cell's highest level, moved by r²SCAN's step from its k-point to the true top, and the gap of 0.6 eV is DD-RSH-CAM's by our DFT code. These values leave out spin–orbit coupling, which hardly changes the ground state's gap. DD-RSH-CAM's share of exact exchange falls from 100% at short range to 8% at long range, which is the inverse of the crystal's electronic permittivity, and is half way between at 0.4 Å.", "A carrier is widely spread in the hybrid. In so small a cell its exchange with itself and the size correction then make its level too deep, so that isn't settled.", "As the Fermi level rises through the gap, the defect's charge seems to go from +1 to 0. (+1/0) isn't settled, and came out 0.07 eV above the valence-band top and 0.56 eV below the conduction-band bottom. No negative state was found to be stable in the gap.", "Counting from the valence-band top, the study from r²SCAN+rVV10's energies, in HSE06's gap of 0.6 eV, has (0/−1) at 0.30 eV. That puts (0/−1) 0.29 eV below HSE06's conduction-band bottom.", "At a charge of 0, with two unpaired electrons and 73% of the atoms' spin on one Fe, it has 6 Se at 2.43 to 2.52 Å, where Sn had 6 Se at 2.72 Å. At a charge of +1, with three unpaired electrons and 81% of the atoms' spin on one Fe, it has 6 Se at 2.43 to 2.56 Å, where Sn had 6 Se at 2.72 Å.", "In DD-RSH-CAM some of the charge is in a band at a charge of +2, so that state is left out.", "At a charge of +1, DD-RSH-CAM leaves a force of 1.4 eV/Å, net of any in the perfect cell, on an atom, so that state might gain up to some tenths of an eV by relaxing. At a charge of +1 a carrier has a wide orbital, which in so small a cell gains up to 0.14 eV too much by exchange with itself, so it may be bound that much less.", "The remaining notes are on the crystal's structure and ground state.", "In r²SCAN+rVV10, a gap as narrow as this crystal's is often half the real one, or less."]}, "run_times": {"this_property": ["Our DFT code, r²SCAN DFPT permittivity and Born charges with their ground state (9 atoms, 96 k-points, 288-point k-mesh for the density and further k-points of its own for the field's response): 2.0 min on 16 vCPUs (AMD EPYC).", "Our DFT code, RPA@r²SCAN dielectric matrix at one q-point with its ground state (9 atoms, 3 k-points, 1,012 empty bands, 150 eV screening cutoff): 17 s on 16 vCPUs (Intel Xeon).", "Our DFT code, DD-RSH-CAM single point (9 atoms, 80 k-points): 4.4 min on 16 vCPUs (Intel Xeon).", "Our DFT code, DD-RSH-CAM's screened stand-in single point with band energies (9 atoms, 80 k-points, bands at 6 k-points): 5.5 min on 16 vCPUs (Intel Xeon).", "Our DFT code, r²SCAN single point, 2 runs (9 atoms): 8 s (36 k-points) and 15 s (160 k-points) on 4 vCPUs (AMD EPYC).", "Our DFT code, r²SCAN single point with band energies (9 atoms, 96 k-points, bands at 170 k-points): 19 s on 16 vCPUs (AMD EPYC).", "Our DFT code, r²SCAN single point with band energies (9 atoms, 96 k-points, bands at 53 k-points): 19 s on 4 vCPUs (AMD EPYC).", "Our DFT code, HSE06 single point with band energies (9 atoms, 80 k-points, bands at 6 k-points): 4.0 min on 16 vCPUs (Intel Xeon).", "Our DFT code, r²SCAN single point with band energies (9 atoms, 96 k-points, bands at 4 k-points): 20 s on 4 vCPUs (Intel Xeon).", "Our DFT code, r²SCAN DFPT Γ-point phonons, permittivity and Born charges with their ground state (9 atoms, 96 k-points, 288-point k-mesh for the density and further k-points of its own for the field's response): 4.3 min on 16 vCPUs (Intel Xeon).", "pydefect, finite-size charge corrections, 47 runs: 2 to 4 s each on 4 vCPUs, summing to 2.0 min.", "Its runs, timed or not, include those on the perfect crystal, and the semilocal search for the defect's structures."]}}